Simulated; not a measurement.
{"formula": "Sr3FeN3", "space_group": "P6_3/m", "property": "phonon spectrum", "method": {"name": "harmonic phonons by finite displacements in r²SCAN", "program": "The DFT code for the forces and phonopy 4.13 for the interpolation, with our own scripts for the force constants and sums", "known_error": "In our tests on crystals that r²SCAN makes magnetic metals, the highest optical frequency at Γ, without any longitudinal shift, was typically 4% from the measured one and at worst 19% (12 crystals), but it gave a stable ferromagnet (hcp Co) a large imaginary mode in two programs."}, "notes": ["The force constants are from frozen waves at 4 distinct wavevectors, on a superlattice that is at least 10 Å across.", "The electrons are smeared by 0.15 eV, which weakens any anomaly that comes from the Fermi surface.", "The sums over the modes are given whether or not the crystal survives to each temperature, and leave out anharmonicity, thermal expansion, the electrons' part and the spins' part.", "The k-points can move a metal's low modes far: in our tests a denser mesh raised one by half in one metal, and made a large imaginary one real in another.", "An instability that the Fermi surface causes between the calculated wavevectors could be missed, as could a weak one to a uniform strain.", "The Debye temperature is that of a Debye spectrum with the same mean frequency, and can lie far from the usual one, which rests on the sound waves.", "The dispersion's lines are in the reciprocal axes of the conventional cell, and run from Γ up to the wave that doubles the primitive cell. A point with * is interpolated, which is least sure for the lowest branches, and can make a real mode imaginary.", "The remaining notes are on the crystal's structure and ground state.", "r²SCAN can give a metal moments that are too large, or that the real one lacks, and can choose the wrong order."], "caution": "Some of these results are doubtful; see the notes after them.", "values": {"has_imaginary_modes": false, "highest_frequency_cm-1": 760, "optical_frequencies_at_gamma_cm-1": [94, 94, 103, 113, 113, 119, 127, 127, 130, 130, 132, 132, 139, 150, 166, 169, 183, 197, 197, 203, 203, 250, 269, 269, 274, 284, 284, 318, 341, 381, 381, 386, 386, 614, 651, 744, 744, 745, 745], "frequencies_at_zone_boundary_cm-1": {"M": [59, 68, 68, 71, 81, 98, 99, 105, 114, 114, 121, 130, 134, 135, 142, 144, 146, 155, 173, 179, 201, 206, 216, 222, 267, 269, 271, 275, 279, 284, 329, 335, 354, 362, 381, 383, 608, 637, 741, 746, 757, 760], "A": [75, 75, 75, 75, 102, 102, 102, 102, 116, 116, 138, 138, 149, 149, 149, 149, 151, 151, 183, 183, 203, 203, 203, 203, 265, 265, 302, 302, 302, 302, 363, 363, 394, 394, 394, 394, 613, 613, 738, 738, 738, 738], "L": [87, 87, 90, 90, 93, 93, 105, 105, 115, 115, 117, 117, 140, 140, 143, 143, 169, 169, 178, 178, 203, 203, 212, 212, 275, 275, 308, 308, 320, 320, 348, 348, 377, 377, 386, 386, 615, 615, 740, 740, 743, 743]}, "dispersion_cm-1": {"(ζ, 0, 0)": {"ζ = 0": [0, 0, 0, 94, 94, 103, 113, 113, 119, 127, 127, 130, 130, 132, 132, 139, 150, 166, 169, 183, 197, 197, 203, 203, 250, 269, 269, 274, 284, 284, 318, 341, 381, 381, 386, 386, 614, 651, 744, 744, 745, 745], "ζ = 1/4*": [35, 37, 56, 86, 97, 98, 104, 105, 109, 123, 127, 130, 132, 136, 137, 142, 147, 162, 169, 182, 198, 203, 207, 213, 258, 269, 270, 277, 281, 284, 323, 339, 367, 370, 385, 386, 610, 646, 740, 743, 753, 755], "ζ = 1/2": [59, 68, 68, 71, 81, 98, 99, 105, 114, 114, 121, 130, 134, 135, 142, 144, 146, 155, 173, 179, 201, 206, 216, 222, 267, 269, 271, 275, 279, 284, 329, 335, 354, 362, 381, 383, 608, 637, 741, 746, 757, 760]}, "(ζ, ζ, 0)": {"ζ = 0": [0, 0, 0, 94, 94, 103, 113, 113, 119, 127, 127, 130, 130, 132, 132, 139, 150, 166, 169, 183, 197, 197, 203, 203, 250, 269, 269, 274, 284, 284, 318, 341, 381, 381, 386, 386, 614, 651, 744, 744, 745, 745], "ζ = 1/3*": [68, 68, 76, 77, 77, 77, 99, 108, 108, 116, 130, 130, 133, 137, 137, 145, 149, 149, 176, 176, 199, 212, 219, 219, 267, 272, 272, 276, 276, 283, 332, 332, 347, 373, 373, 382, 621, 621, 736, 757, 757, 758], "ζ = 1/2": [59, 68, 68, 71, 81, 98, 99, 105, 114, 114, 121, 130, 134, 135, 142, 144, 146, 155, 173, 179, 201, 206, 216, 222, 267, 269, 271, 275, 279, 284, 329, 335, 354, 362, 381, 383, 608, 637, 741, 746, 757, 760]}, "(0, 0, ζ)": {"ζ = 0": [0, 0, 0, 94, 94, 103, 113, 113, 119, 127, 127, 130, 130, 132, 132, 139, 150, 166, 169, 183, 197, 197, 203, 203, 250, 269, 269, 274, 284, 284, 318, 341, 381, 381, 386, 386, 614, 651, 744, 744, 745, 745], "ζ = 1/4*": [41, 41, 84, 87, 87, 106, 108, 108, 115, 115, 121, 140, 140, 145, 145, 145, 152, 165, 177, 179, 199, 199, 203, 203, 255, 272, 285, 285, 295, 295, 339, 354, 387, 387, 390, 390, 609, 636, 741, 741, 742, 742], "ζ = 1/2": [75, 75, 75, 75, 102, 102, 102, 102, 116, 116, 138, 138, 149, 149, 149, 149, 151, 151, 183, 183, 203, 203, 203, 203, 265, 265, 302, 302, 302, 302, 363, 363, 394, 394, 394, 394, 613, 613, 738, 738, 738, 738]}}, "density_of_states": {"bin_width_cm-1": 40, "percent_of_modes": [0, 5, 18, 17, 8, 8, 6, 8, 5, 9, 0, 0, 0, 0, 0, 4, 0, 0, 10]}, "mean_frequency_cm-1": 271, "mean_frequency_by_element_cm-1": {"Sr": 126, "Fe": 302, "N": 405}, "debye_temperature_of_the_mean_frequency_K": 519, "widest_gap_cm-1": 214, "branch_groups": [{"branches": 20, "range_cm-1": [0, 183], "kinetic_energy_percent": {"Sr": 82, "Fe": 13}}, {"branches": 4, "range_cm-1": [197, 222], "kinetic_energy_percent": {"Fe": 40, "Sr": 35, "N": 26}}, {"branches": 12, "range_cm-1": [250, 394], "kinetic_energy_percent": {"N": 94}}, {"branches": 2, "range_cm-1": [608, 651], "kinetic_energy_percent": {"N": 100}}, {"branches": 4, "range_cm-1": [735, 760], "kinetic_energy_percent": {"N": 69, "Fe": 31}}], "zero_point_energy_meV_per_atom": 50.3, "vibrational_free_energy_meV_per_atom": {"50 K": 50, "100 K": 47, "200 K": 33, "298 K": 9, "600 K": -101, "1000 K": -305}, "vibrational_entropy_J_per_K_mol_atoms": {"50 K": 2.4, "100 K": 8.3, "200 K": 18.9, "298 K": 26.8, "600 K": 42.6, "1000 K": 54.9}, "isochoric_heat_capacity_J_per_K_mol_atoms": {"50 K": 5.3, "100 K": 12.0, "200 K": 18.3, "298 K": 21.0, "600 K": 23.7, "1000 K": 24.5}, "isochoric_specific_heat_at_298_K_J_per_g_K": 0.408, "mean_on_site_force_constant_N_per_m": {"Sr": 93, "Fe": 479, "N": 164}, "rms_displacement_along_one_axis_at_298_K_Å": {"Sr": 0.09, "Fe": 0.077, "N": 0.094}, "rms_displacement_along_one_axis_at_0_K_Å": {"Sr": 0.042, "Fe": 0.04, "N": 0.062}, "rms_displacement_by_axis_at_298_K_Å": {"Sr": {"c": 0.085, "perpendicular to c": 0.092}, "Fe": {"c": 0.079, "perpendicular to c": 0.076}, "N": {"c": 0.097, "perpendicular to c": 0.093}}}, "structure": {"cell": {"a": 7.612, "c": 5.284}, "sites": [["Sr", "6h", 0.3602, 0.0848, 0.25], ["Fe", "2c", "1/3", "2/3", 0.25], ["N", "6h", 0.1171, 0.6887, 0.25]], "relaxed_in": "r²SCAN", "starting_structure": "a calculated one from the Materials Project"}, "ground_state": {"method": "r²SCAN", "program": "dft", "energy_above_hull_meV_per_atom": 0, "magnetic_order": "antiferromagnetic"}, "notes_on_the_results": {"notes": ["The zone's boundary is listed only where a wave doubles the cell. The softest mode there has 80% of its kinetic energy on Sr and 11% on Fe, and moves the atoms mostly perpendicular to c. Sr moves furthest.", "It's calculated as a metal, without LO–TO splitting, so if the real crystal has a gap, the top of each band of modes may be too low.", "The forces are those of its calculated antiferromagnetic order at 0 K.", "The remaining notes are on the crystal's structure and ground state.", "The ground state's bands, in r²SCAN, touch or overlap only slightly, and that functional can close a real gap."]}, "run_times": {"this_property": ["r²SCAN single point, 40 runs (spin-polarised): from 25 s (14 atoms, 288 k-points) to 4.1 min (28 atoms, 144 k-points) on 16 vCPUs, summing to 1.7 h.", "phonopy, phonon spectrum and thermal properties from given force constants (14 atoms): 2 s on 4 vCPUs (AMD EPYC).", "phonopy, phonon density of states from given force constants (14 atoms): 2 s on 4 vCPUs (AMD EPYC).", "phonopy, phonon dispersion from given force constants (14 atoms): 2 s on 4 vCPUs (AMD EPYC).", "Together these used 27 vCPU-hours."]}}